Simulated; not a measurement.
{"title": "The residual resistivity of Cu (fcc) with S on sites of Cu, 12.0 for each 100 of all its sites", "composition, at.%": {"Cu": 88.0, "S": 12.0}, "the perfect crystal": "Cu (fcc), Fm-3m (225)", "series": ["The residual resistivity of Cu (fcc) with S on sites of Cu", "The residual resistivity of Cu (fcc) with defects, about 12 for each 100 of all the crystal's sites", "The residual resistivity of metals with S on sites of the host, about 12 for each 100 of all the crystal's sites"], "method": "The Kubo–Greenwood formula, summed by our own script on the levels and velocities of plane-wave PAW DFT in VASP 6.6.1, in r²SCAN, PBEsol and LDA, all on structures that PBEsol relaxed at 400 eV on 2×2×2 k-points. Each method has one self-consistent run on each cell, on 8 other inequivalent k-points, at 400 eV, with a Gaussian smearing of 0.1 eV and the PBE PAW datasets S and Cu. The runs have no spin, and no moments were tried. A periodic cell conducts perfectly by itself, so each one's conductivity, as a mean over directions, was summed with an added scattering rate η of 0.1 to 0.5 eV (a Lorentzian's half width), and fitted to 1/(ρ + aη) + cη. The result is the cells' mean ρ, and the extrapolation is our own. The atoms are at rest, so it leaves out phonons, as well as grain boundaries, surfaces, spin–orbit coupling and localisation beyond the cell.", "structures found by": "Three supercells of different shapes each had 208 Cu sites. In each, 25 random Cu atoms were replaced by S. Each cell was shaken and relaxed on the learned potential PET-MAD, and PBEsol then relaxed its atoms and its cell. The disorder is frozen in, and wasn't annealed. We didn't calculate whether the crystal would hold so much, or would hold it in this form, so a real film may instead have other defects, clusters or a second phase.", "our tests": "We compared about 680 of our results with about 3 defects for each 100 sites, in PBEsol, with the dilute limit by another method and program, which they needn't match exactly. In hosts with ample carriers, about 530 defects with no spin gave a median of 0.99 times that limit, with four fifths between 0.78 and 1.22 times, and all between 0.3 and 2.5. Another 70 weak scatterers, whose limit is under 5 µΩ·cm, gave 0.8 to 2.3 times, and 34 that were run with spin 0.2 to 1.9. In semimetals and other hosts with few carriers, 46 gave 0.1 to 3.3 times. That leaves out the cases that we call unresolved and ten whose guests lay in another place, and no larger amount was compared. The functionals share these errors, so their spread is no bound on them.", "lab check": "This method narrowly passed its lab check on crystals. r²SCAN (or PBEsol, for three with moments) was off by a factor of 1.32 on average, where our limit for passing is 1.35, against the measured residual resistivities of 21 crystals with 2 to 26% of vacancies or solutes. It gave 0.6 to 1.3 times the measured value, but 3.5 times for one nitride whose perfect crystal is unstable. It put in the right order all ten pairs that differ only in amount, and whose measured values differ by over 20%. None had interstitials or exchanged atoms, and none was of NiAl, TiN, Ru, Mo, Rh or Ir.", "results": {"r²SCAN": {"the residual resistivity, in µΩ·cm": 123, "the same from each cell alone, µΩ·cm": [123, 111, 136], "the same from η of 0.2 to 0.6 eV, µΩ·cm": 124, "the same for the perfect crystal, which should give zero, µΩ·cm": 0.0, "states at the Fermi level, per eV and atom": 0.25, "the perfect crystal's states there": 0.29}, "PBEsol": {"the residual resistivity, in µΩ·cm": 116, "the same from each cell alone, µΩ·cm": [116, 104, 127], "the same from η of 0.2 to 0.6 eV, µΩ·cm": 116, "the same for the perfect crystal, which should give zero, µΩ·cm": 0.0, "states at the Fermi level, per eV and atom": 0.27, "the perfect crystal's states there": 0.31}, "LDA": {"the residual resistivity, in µΩ·cm": 115, "the same from each cell alone, µΩ·cm": [115, 104, 127], "the same from η of 0.2 to 0.6 eV, µΩ·cm": 116, "the same for the perfect crystal, which should give zero, µΩ·cm": 0.0, "states at the Fermi level, per eV and atom": 0.27, "the perfect crystal's states there": 0.31}}, "the methods' range, as % of their mean": 7, "the resistivity over the number of defects for each 100 of all the sites, µΩ·cm": {"r²SCAN": 10, "PBEsol": 9.7, "LDA": 9.6}, "each element's rough share of the states at the Fermi level within the atoms' spheres, in r²SCAN, %": {"Cu": 89, "S": 11}, "the relaxed cells, in PBEsol": {"density, g/cm³": 8.41, "the perfect crystal's density, g/cm³": 9.37, "swelling over the perfect crystal with as many sites, % by volume (unsure by 0.5 points or more)": 4.7, "the largest principal strain of any cell against the perfect crystal, at equal volumes, % (unsure by up to 2 points)": 0.9, "rms move of the atoms from their sites, Å": 0.17, "shortest and typical distance from an atom of the first element to the nearest of the second, Å": {"S–S": [2.93, 3.09], "S–Cu": [2.21, 2.31], "Cu–Cu": [2.38, 2.49]}}, "the first cell": {"vectors, Å": [[3.609, -9.072, 9.036], [3.57, -7.231, -10.801], [12.662, 5.476, 0.021]], "atoms, Å": [["S", 10.98, -5.5, 8.62], ["S", 18.26, -8.86, -1.84], ["S", 14.51, -10.45, 0.04], ["S", 7.2, -5.77, -8.79], ["S", 4.99, -9.1, -7.56], ["S", 10.64, -3.88, -7.2], ["S", 5.68, -10.89, -5.16], ["S", 14.37, -5.2, -1.84], ["S", 8.97, -12.4, -0.15], ["S", 5.96, -7.42, -5.24], ["S", 7.16, -9.17, -1.73], ["S", 12.68, -8.91, 3.5], ["S", 4.8, -5.22, -3.68], ["S", 9.02, -4.0, -1.79], ["S", 16.43, -3.7, 5.54], ["S", 17.81, -7.17, 3.67], ["S", 5.36, -3.69, -1.14], ["S", 7.05, -1.66, -2.48], ["S", 9.13, 0.52, -1.86], ["S", 3.52, -7.3, -0.17], ["S", 9.1, -1.74, 0.34], ["S", 8.84, -7.62, 5.56], ["S", 10.85, -5.4, 5.01], ["S", 13.02, -3.33, 5.55], ["S", 10.84, 3.99, 0.08], ["Cu", 16.06, -3.61, -9.11], ["Cu", 16.13, -5.42, -7.22], ["Cu", 16.21, -7.14, -5.36], ["Cu", 14.38, -10.77, -3.53], ["Cu", 16.19, -8.94, -3.53], ["Cu", 18.05, -7.14, -3.54], ["Cu", 16.15, -10.78, -1.69], ["Cu", 10.82, -5.51, -8.96], ["Cu", 12.57, -3.62, -8.87], ["Cu", 14.34, -1.75, -8.89], ["Cu", 9.09, -9.12, -7.15], ["Cu", 10.84, -7.3, -7.13], ["Cu", 12.63, -5.46, -7.16], ["Cu", 14.36, -3.59, -7.13], ["Cu", 9.12, -10.91, -5.34], ["Cu", 10.87, -9.07, -5.36], ["Cu", 12.63, -7.22, -5.35], ["Cu", 14.39, -5.39, -5.39], ["Cu", 16.22, -3.58, -5.43], ["Cu", 9.09, -12.69, -3.56], ["Cu", 10.9, -10.87, -3.55], ["Cu", 12.64, -9.02, -3.56], ["Cu", 14.43, -7.17, -3.58], ["Cu", 16.24, -5.34, -3.61], ["Cu", 9.06, -14.51, -1.72], ["Cu", 10.84, -12.68, -1.72], ["Cu", 12.62, -10.86, -1.7], ["Cu", 14.41, -8.93, -1.79], ["Cu", 16.22, -7.11, -1.79], ["Cu", 16.27, -8.9, 0.04], ["Cu", 18.02, -7.15, 0.04], ["Cu", 5.34, -7.27, -8.99], ["Cu", 9.0, -3.63, -8.96], ["Cu", 7.26, -7.38, -7.13], ["Cu", 8.99, -5.54, -7.15], ["Cu", 12.6, -1.72, -7.15], ["Cu", 14.4, 0.08, -7.19], ["Cu", 7.4, -9.15, -5.35], ["Cu", 9.09, -7.28, -5.32], ["Cu", 10.82, -5.44, -5.35], ["Cu", 12.57, -3.59, -5.37], ["Cu", 14.38, -1.78, -5.4], ["Cu", 7.33, -10.88, -3.52], ["Cu", 9.17, -9.07, -3.57], ["Cu", 10.86, -7.22, -3.57], ["Cu", 12.59, -5.37, -3.6], ["Cu", 14.43, -3.52, -3.65], ["Cu", 7.25, -12.64, -1.75], ["Cu", 9.09, -10.8, -1.81], ["Cu", 10.89, -9.02, -1.75], ["Cu", 12.62, -7.19, -1.77], ["Cu", 16.24, -3.56, -1.84], ["Cu", 7.14, -14.52, 0.07], ["Cu", 10.85, -10.85, 0.06], ["Cu", 12.62, -9.0, 0.02], ["Cu", 14.45, -7.14, 0.02], ["Cu", 16.26, -5.37, 0.05], ["Cu", 12.6, -10.89, 1.84], ["Cu", 14.46, -8.98, 1.86], ["Cu", 16.21, -7.17, 1.82], ["Cu", 3.49, -7.24, -7.23], ["Cu", 5.36, -5.45, -7.22], ["Cu", 7.16, -3.65, -7.2], ["Cu", 7.2, -5.44, -5.34], ["Cu", 8.98, -3.65, -5.41], ["Cu", 10.81, -1.78, -5.34], ["Cu", 12.58, 0.04, -5.38], ["Cu", 5.37, -9.02, -3.61], ["Cu", 7.33, -7.28, -3.44], ["Cu", 9.02, -5.47, -3.59], ["Cu", 10.8, -3.58, -3.56], ["Cu", 12.59, -1.77, -3.58], ["Cu", 14.37, 0.01, -3.58], ["Cu", 5.38, -10.81, -1.76], ["Cu", 9.09, -7.26, -1.74], ["Cu", 10.85, -5.43, -1.76], ["Cu", 12.62, -3.54, -1.78], ["Cu", 14.41, -1.72, -1.82], ["Cu", 7.17, -10.84, 0.08], ["Cu", 9.06, -9.02, 0.06], ["Cu", 10.86, -7.23, 0.04], ["Cu", 12.64, -5.36, 0.02], ["Cu", 14.44, -3.55, 0.04], ["Cu", 7.19, -12.69, 1.79], ["Cu", 8.98, -10.86, 1.85], ["Cu", 10.83, -9.07, 1.82], ["Cu", 12.67, -7.15, 1.75], ["Cu", 14.45, -5.35, 1.83], ["Cu", 16.25, -3.55, 1.85], ["Cu", 14.42, -7.16, 3.64], ["Cu", 16.22, -5.35, 3.61], ["Cu", 3.51, -5.47, -5.53], ["Cu", 5.34, -3.67, -5.45], ["Cu", 7.14, -1.9, -5.47], ["Cu", 3.56, -7.25, -3.69], ["Cu", 7.18, -3.68, -3.64], ["Cu", 9.03, -1.83, -3.66], ["Cu", 10.82, 0.03, -3.56], ["Cu", 12.61, 1.85, -3.55], ["Cu", 5.36, -7.2, -1.79], ["Cu", 7.19, -5.47, -1.72], ["Cu", 10.81, -1.77, -1.78], ["Cu", 12.62, 0.02, -1.78], ["Cu", 5.37, -9.01, 0.06], ["Cu", 7.22, -7.25, 0.03], ["Cu", 9.04, -5.47, 0.08], ["Cu", 10.84, -3.58, 0.0], ["Cu", 12.63, -1.76, 0.01], ["Cu", 14.42, 0.02, 0.06], ["Cu", 5.38, -10.82, 1.8], ["Cu", 7.19, -9.03, 1.83], ["Cu", 9.03, -7.25, 1.79], ["Cu", 10.86, -5.38, 1.76], ["Cu", 12.64, -3.55, 1.78], ["Cu", 14.44, -1.75, 1.86], ["Cu", 7.16, -10.85, 3.56], ["Cu", 9.0, -9.06, 3.54], ["Cu", 10.84, -7.2, 3.48], ["Cu", 12.69, -5.34, 3.55], ["Cu", 14.45, -3.54, 3.58], ["Cu", 12.61, -7.05, 5.42], ["Cu", 14.49, -5.37, 5.4], ["Cu", 3.38, -3.51, -3.66], ["Cu", 5.26, -1.86, -3.75], ["Cu", 10.88, -8.97, 5.18], ["Cu", 3.51, -5.34, -1.78], ["Cu", 10.89, 1.93, -1.8], ["Cu", 12.64, 3.65, -1.71], ["Cu", 5.41, -5.54, 0.15], ["Cu", 7.27, -3.64, 0.13], ["Cu", 10.85, 0.04, 0.03], ["Cu", 12.64, 1.76, 0.03], ["Cu", 5.44, -7.25, 1.9], ["Cu", 7.25, -5.47, 1.87], ["Cu", 9.05, -3.62, 1.86], ["Cu", 10.87, -1.79, 1.88], ["Cu", 12.62, 0.01, 1.83], ["Cu", 5.41, -9.03, 3.61], ["Cu", 7.23, -7.27, 3.66], ["Cu", 9.02, -5.44, 3.56], ["Cu", 10.87, -3.56, 3.6], ["Cu", 12.64, -1.74, 3.63], ["Cu", 14.44, 0.03, 3.64], ["Cu", 5.38, -10.84, 5.49], ["Cu", 7.15, -9.16, 5.45], ["Cu", 14.51, -1.65, 5.44], ["Cu", 10.72, -7.34, 7.18], ["Cu", 12.72, -5.24, 7.14], ["Cu", 14.54, -3.5, 7.31], ["Cu", 1.7, -3.64, -1.75], ["Cu", 3.58, -1.89, -1.76], ["Cu", 5.4, -0.14, -1.7], ["Cu", 3.51, -3.66, 0.13], ["Cu", 5.38, -1.83, 0.16], ["Cu", 7.22, -0.06, 0.05], ["Cu", 9.0, 1.85, 0.07], ["Cu", 3.61, -5.43, 1.92], ["Cu", 5.44, -3.67, 1.92], ["Cu", 7.25, -1.85, 1.9], ["Cu", 9.04, 0.01, 1.89], ["Cu", 10.78, 1.78, 1.84], ["Cu", 3.61, -7.22, 3.64], ["Cu", 5.47, -5.47, 3.66], ["Cu", 7.29, -3.67, 3.65], ["Cu", 9.07, -1.81, 3.71], ["Cu", 10.86, 0.01, 3.68], ["Cu", 5.43, -7.24, 5.45], ["Cu", 7.29, -5.48, 5.45], ["Cu", 9.07, -3.64, 5.45], ["Cu", 10.85, -1.77, 5.46], ["Cu", 5.45, -9.07, 7.33], ["Cu", 7.25, -7.29, 7.29], ["Cu", 9.01, -5.44, 7.32], ["Cu", 1.79, -1.85, 0.02], ["Cu", 3.61, -0.09, 0.04], ["Cu", 5.4, 1.73, 0.06], ["Cu", 1.75, -3.7, 1.81], ["Cu", 3.59, -1.92, 1.91], ["Cu", 5.47, -0.1, 1.86], ["Cu", 3.66, -3.68, 3.67], ["Cu", 3.68, -5.46, 5.45], ["Cu", 3.71, -7.19, 7.24], ["Cu", 3.64, -7.17, -10.76]]}, "run_times": ["relaxations with the learned potential PET-MAD, and not DFT, 4 runs (208 atoms): 42 to 69 s each on 4 vCPUs (AMD EPYC).", "PBEsol relaxation, in VASP, 8 runs (208 atoms): 661 to 9,938 s each on 32 vCPUs (AMD EPYC, Intel Xeon).", "r²SCAN single point with optical matrix elements, in VASP, 6 runs (208 atoms): 2,275 to 6,920 s each on 32 vCPUs (AMD EPYC, Intel Xeon).", "PBEsol single point with optical matrix elements, in VASP, 6 runs (208 atoms): 2,152 to 6,325 s each on 32 vCPUs (AMD EPYC, Intel Xeon).", "LDA single point with optical matrix elements, in VASP, 6 runs (208 atoms): 2,284 to 3,428 s each on 32 vCPUs (AMD EPYC, Intel Xeon)."]}